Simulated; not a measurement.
{"formula": "YbGa2", "space_group": "P6_3/mmc", "property": "Seebeck coefficient against doping and temperature", "of": {"carriers": "holes"}, "method": {"name": "Boltzmann equation at a constant relaxation time, on HSE06's bands with spin–orbit coupling, as our own script fitted them to its levels and r²SCAN's", "program": "Our DFT code and BoltzTraP2 26.3.1", "known_error": "In our tests on five undoped semimetals at 300 K, it had the wrong sign in two, and missed the measured coefficients by 8 to 79 μV/K, while it gave another, Fe₂VAl, a false gap of about 1 eV. In later tests with our DFT code on ScAs and WSi₂, whose bands overlap by over 1 eV, it had the right signs, and missed their small coefficients by up to 7 μV/K. Our only test on a doped crystal whose bands overlap by over 0.1 eV in r²SCAN was Cu₃SbSe₄, which is really a semiconductor, and there it missed measured coefficients by up to 370 μV/K."}, "notes": ["Each mass is that of one parabolic band with as many holes and the same conductivity or Seebeck coefficient. Those are of the holes alone, and count the undoped crystal's own among them. The Seebeck mass is null where no such band was found.", "The values without an axis are for grains of all orientations side by side.", "While one sign of carrier conducts, the coefficient depends on how the relaxation time changes with energy, and not on its length. The second set of values has scattering in proportion to the density of states, which in doped crystals missed measurements by more, nearly always falling short, and sometimes had the wrong sign. Among undoped semimetals it had the measured sign in CoSi, NbP, NbAs, TaAs and ScAs, but on r²SCAN's bands not in Fe₂VAl.", "Doping only moves the Fermi level in the static crystal's bands, which is crude at 10²¹ per cm³. Phonon drag and polarons are left out, and whether the crystal can be so doped or so heated isn't calculated.", "The remaining notes are on the crystal's structure and ground state.", "r²SCAN binds trivalent Yb too weakly, by about 0.6 eV for each Yb atom beyond its usual error, and divalent YbCl₂ by 0.4, in our tests against measurement. It also puts Yb's filled 4f levels too high, which narrows the gap of a compound of divalent Yb or closes it."], "caution": "Some of these results are doubtful; see the notes after them.", "values": {"seebeck_coefficient_microvolt_per_K": null}, "structure": {"cell": {"a": 4.41, "c": 7.156}, "sites": [["Yb", "2b", 0, 0, 0.25], ["Ga", "4f", "1/3", "2/3", 0.0401]], "relaxed_in": "r²SCAN", "starting_structure": "a measured one from the Crystallography Open Database"}, "ground_state": {"method": "r²SCAN", "program": "our DFT code", "energy_above_hull_meV_per_atom": 0, "magnetic_order": "none"}, "notes_on_the_results": {"notes": ["The fit to HSE06's levels misses by more than our check allows. So the figures are only a guide, and aren't counted as this crystal's values.", "The bands are r²SCAN's, corrected by a fit to HSE06's own levels at 62 k-points. Near the edges the fit misses a point that is left out of it by about 40 meV, on average.", "The bands have an overlap of 1.48 eV, against an overlap of 0.63 eV in r²SCAN with spin–orbit coupling. A narrow gap or an overlap can change much with the method, and these results with it. HSE06 was made self-consistent on a thin k-mesh, which can widen a narrow gap by about 0.05 eV. HSE06 places f bands only roughly, so these results would be unreliable if the narrow f bands of Yb lay near a band edge, which this calculation doesn't tell.", "Within 0.3 eV of their top, the valence bands have maxima at Γ (one valley). Near the valence band's top the fit misses one of HSE06's own levels by 49 meV, so a valley there may be only the fit's, and the holes' masses and coefficients may be well off.", "BoltzTraP2 interpolated the bands from 745 k-points that symmetry leaves distinct, and misses further points in and around the overlap by about 12 meV.", "If the real crystal has a gap, even HSE06 may leave it too narrow or closed, since the structure was relaxed without one, which can move the bonds that set it.", "The undoped crystal's own electrons and holes change the coefficient by 10 μV/K or more up to 10²¹ per cm³ at 300 K, up to 10²¹ at 600 K and up to 10²¹ at 900 K, and the second set's often at heavier doping and lower temperature too. Those values, of which some even have their sign reversed, hang on the overlap, and on giving electrons and holes the same relaxation time.", "The undoped values hang on the overlap, and the coefficient above all on the assumption that electrons and holes have the same relaxation time. At 300 and 600 K the two sets disagree even in its sign, so the bands alone don't settle it.", "No doping that was calculated gives the coefficient the carriers' own sign, so they have no power factor.", "The remaining notes are on the crystal's structure and ground state.", "Only estimates put some other structures of this formula higher, so one may still be lower. They rest partly on a stored DFT result in VASP's r²SCAN, shifted by a fit to the scale of our DFT code's r²SCAN, and partly on a structure that a learned potential relaxed, and DFT didn't.", "Spin–orbit coupling takes the ground state's density of states at the Fermi level from 0.29 to 1.92 per eV per atom. So large a change may come from a sharp peak, and is then unreliable."]}, "run_times": {"this_property": ["Our DFT code, r²SCAN+SOC single point with band energies, 11 runs (6 atoms, 600 k-points): from 9 s (bands at 31 k-points) to 36 s (bands at 123 k-points) on 16 vCPUs, summing to 3.9 min.", "Gaussian-process model of a hybrid's correction to the bands, 5 runs: 2 to 8 s each on 4 vCPUs (AMD EPYC), summing to 18 s.", "Our DFT code, HSE06+SOC single point with band energies, 4 runs (6 atoms, 48 k-points, light settings): from 3.4 min (bands at 12 k-points) to 11 min (bands at 18 k-points) on 16 vCPUs, summing to 27 min.", "BoltzTraP2, band interpolation and Boltzmann transport (6 atoms, 17 bands, 745 irreducible k-points): 64 s on 4 vCPUs (AMD EPYC).", "BoltzTraP2, band interpolation and search for valleys (6 atoms, 17 bands, 745 irreducible k-points): 45 s on 4 vCPUs (AMD EPYC).", "Together these used 8.3 vCPU-hours."]}}